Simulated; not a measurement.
{"formula": "RbKMnBr4", "space_group": "P2_1/m", "property": "Bader charges", "method": {"name": "r²SCAN+U+rVV10 (U = 1.7 eV on Mn), with Bader's analysis of the density", "program": "our DFT code", "known_error": "In our tests on over 100 crystals, our DFT code's and VASP's mean charges of an element differed by 0.01 e in the median, and by about 0.3 e at most, in perchlorates, where our DFT code's match a calculation with all the electrons."}, "notes": ["A Bader charge is not an oxidation state: in a salt it's usually smaller, and in an alloy it also counts how the atoms share the space.", "Our own script averages the atoms' charges, and gives any maximum of the density on a bond between two like atoms of a non-metal or metalloid to those atoms.", "The remaining notes are on the crystal's structure and ground state.", "In our tests on five chlorides and bromides, the gap in r²SCAN with a U was up to 1.5 eV too narrow.", "r²SCAN+U+rVV10 can choose the wrong magnetic order, or give one to a crystal that really has none."], "values": {"mean_charges_e": {"Rb": 0.86, "K": 0.85, "Mn": 1.27, "Br": -0.75}, "mean_basin_volumes_Å3": {"Rb": 29.2, "K": 22.1, "Mn": 14.6, "Br": 43.4}}, "structure": {"cell": {"a": 7.4, "b": 7.42, "c": 9.276, "beta": 108.46}, "sites": [["Rb", "2e", 0.2362, 0.25, 0.4342], ["K", "2e", 0.2785, 0.25, 0.946], ["Mn", "2e", 0.7228, 0.25, 0.8065], ["Br", "2e", 0.9158, 0.25, 0.081], ["Br", "2e", 0.9141, 0.25, 0.6281], ["Br", "4f", 0.5084, 0.0073, 0.25]], "relaxed_in": "r²SCAN+U+rVV10 (U = 1.7 eV on Mn)", "starting_structure": "a calculated one from the Alexandria database"}, "ground_state": {"method": "r²SCAN+U+rVV10", "program": "our DFT code", "energy_above_hull_meV_per_atom": 28, "magnetic_order": "antiferromagnetic"}, "run_times": {"this_property": ["Our DFT code, r²SCAN+U+rVV10 single point with Bader charges (28 atoms, 45 k-points, spin-polarised): 2.1 min on 16 vCPUs (Intel Xeon)."]}}